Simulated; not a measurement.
{"formula": "C6H2CdN2O4", "space_group": "P2_1/c", "property": "electric field gradients and quadrupole couplings", "method": {"name": "r²SCAN+rVV10", "program": "dft", "known_error": "In our tests on 74 crystals, 83 quadrupole couplings of various elements lay typically 10% from the measured ones, and within 25% four times in five, though small ones can be far off."}, "notes": ["The gradients are for atoms at rest. Vzz is the tensor's principal value of largest size. A coupling is the size of eQVzz/h, for the isotope's tabulated quadrupole moment Q (Stone, IAEA, INDC(NDS)-0833, 2021). A site's number counts its element's sites in the structure's order.", "Our tests had no ²H, and no ¹⁴N in a molecule. Where water or a CH₃, NH₃ or NH₄ group turns, a measured coupling is an average, and can be far smaller.", "The remaining notes are on the crystal's structure and ground state.", "The gap in r²SCAN+rVV10 is typically 20 to 30% too narrow, by our tests."], "caution": "Some of these results are doubtful; see the notes after them.", "values": {"sites": {"Cd": {"Vzz_1e21_V_per_m2": 8.5, "asymmetry": 0.31}, "C1": {"Vzz_1e21_V_per_m2": 2.87, "asymmetry": 0.68}, "C2": {"Vzz_1e21_V_per_m2": 3.45, "asymmetry": 0.13}, "C3": {"Vzz_1e21_V_per_m2": 3.64, "asymmetry": 0.82}, "C4": {"Vzz_1e21_V_per_m2": 3.48, "asymmetry": 0.09}, "C5": {"Vzz_1e21_V_per_m2": 2.92, "asymmetry": 0.66}, "C6": {"Vzz_1e21_V_per_m2": 3.33, "asymmetry": 0.77}, "O1": {"Vzz_1e21_V_per_m2": -11.4, "asymmetry": 0.61, "isotope": "17O", "quadrupole_coupling_size_MHz": 7.07, "highest_NQR_line_MHz": 1.99}, "O2": {"Vzz_1e21_V_per_m2": -11.4, "asymmetry": 0.72, "isotope": "17O", "quadrupole_coupling_size_MHz": 7.04, "highest_NQR_line_MHz": 1.95}, "O3": {"Vzz_1e21_V_per_m2": -11.3, "asymmetry": 0.62, "isotope": "17O", "quadrupole_coupling_size_MHz": 7.0, "highest_NQR_line_MHz": 1.97}, "O4": {"Vzz_1e21_V_per_m2": -13.9, "asymmetry": 0.49, "isotope": "17O", "quadrupole_coupling_size_MHz": 8.61, "highest_NQR_line_MHz": 2.48}, "N1": {"Vzz_1e21_V_per_m2": -8.15, "asymmetry": 0.45, "Vzz_axis": "at 59° to its shortest bond (to C)", "isotope": "14N", "quadrupole_coupling_size_MHz": 4.03, "highest_NQR_line_MHz": 3.47}, "N2": {"Vzz_1e21_V_per_m2": -8.55, "asymmetry": 0.42, "Vzz_axis": "at 60° to its shortest bond (to C)", "isotope": "14N", "quadrupole_coupling_size_MHz": 4.23, "highest_NQR_line_MHz": 3.61}, "H1": {"Vzz_1e21_V_per_m2": 2.71, "asymmetry": 0.07, "isotope": "2H", "quadrupole_coupling_size_MHz": 0.187, "highest_NQR_line_MHz": 0.144}, "H2": {"Vzz_1e21_V_per_m2": 2.7, "asymmetry": 0.04, "isotope": "2H", "quadrupole_coupling_size_MHz": 0.187, "highest_NQR_line_MHz": 0.142}}}, "structure": {"cell": {"a": 10.407, "b": 5.446, "c": 11.738, "beta": 103.64}, "sites": [["Cd", "4e", 0.2316, 0.2416, 0.2639], ["C", "4e", 0.0225, 0.6919, 0.4364], ["C", "4e", 0.049, 0.5947, 0.8634], ["C", "4e", 0.1213, 0.5994, 0.5274], ["C", "4e", 0.3807, 0.7297, 0.2819], ["C", "4e", 0.4444, 0.6116, 0.3982], ["C", "4e", 0.4446, 0.2101, 0.0253], ["O", "4e", 0.0435, 0.0169, 0.7163], ["O", "4e", 0.1654, 0.5111, 0.8911], ["O", "4e", 0.3143, 0.5929, 0.204], ["O", "4e", 0.3991, 0.5438, 0.7728], ["N", "4e", 0.0978, 0.0916, 0.0899], ["N", "4e", 0.3905, 0.097, 0.9249], ["H", "4e", 0.2177, 0.6849, 0.5515], ["H", "4e", 0.3985, 0.1225, 0.5463]], "relaxed_in": "r²SCAN+rVV10", "starting_structure": "a measured one from the Crystallography Open Database"}, "ground_state": {"method": "r²SCAN+rVV10", "program": "dft", "energy_above_hull_meV_per_atom": 202, "magnetic_order": "none"}, "notes_on_the_results": {"notes": ["By Löwdin's projections, N1's p orbital along the axis of Vzz holds 1.60 electrons, and the two across it 1.16 each on average; N2's p orbital along the axis of Vzz holds 1.60 electrons, and the two across it 1.15 each on average. These counts move charge from anions to cations, so they compare only between sites with like neighbours, and to about 0.03 electron. In our tests such counts followed large changes of a gradient, but not always those of about 10%.", "Where the asymmetry is near 1, Vzz's sign and axis say little."]}, "run_times": {"this_property": ["r²SCAN+rVV10 single point with electric field gradients (60 atoms, 72 k-points): 26 s on 16 vCPUs (AMD EPYC).", "r²SCAN+rVV10 single point (60 atoms, 72 k-points): 46 s on 16 vCPUs (AMD EPYC).", "Together these used 19 vCPU-minutes."]}}